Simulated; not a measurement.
{"formula": "Bi2Mo3O12", "space_group": "P2_1/c", "property": "relaxed structure and ground state", "method": {"name": "r²SCAN", "program": "dft", "spin_orbit_shift_from": {"band gap": "r²SCAN+SOC", "formation energy": "r²SCAN+SOC"}, "in_general": "The crystal is relaxed with density functional theory in a plane-wave PAW code, using r²SCAN, a meta-GGA functional, with spin. DFT starts from a learned potential's guess (PET-MAD or PET-OMat) where that lies near the starting structure, and from the starting structure too where the guess goes far. A few collinear magnetic orders are tried wherever a moment survives, and the relaxation keeps the starting symmetry unless such an order lowers it. All this is at 0 K, for perfectly ordered crystals, without zero-point energy, spin–orbit coupling, a Hubbard U or long-range dispersion forces."}, "caution": "Some of these results are doubtful; see the notes after them.", "values": {"volume_Å3_per_atom": 14.12, "density_g_per_cm3": 6.21, "formation_energy_eV_per_atom": -1.909, "cohesive_energy_eV_per_atom": 5.18, "band_gap_eV": 2.9, "least_direct_gap_eV": 2.94, "formation_energy_with_spin_orbit_eV_per_atom": -1.848, "band_gap_with_spin_orbit_eV": 2.73, "magnetic_order": "none"}, "structure": {"cell": {"a": 7.709, "b": 11.463, "c": 11.951, "beta": 114.61}, "sites": [["Bi", "4e", 0.09, 0.1294, 0.4181], ["Bi", "4e", 0.2634, 0.6329, 0.7562], ["Mo", "4e", 0.0435, 0.6139, 0.4191], ["Mo", "4e", 0.2601, 0.1321, 0.8006], ["Mo", "4e", 0.4241, 0.6501, 0.1073], ["O", "4e", 0.0444, 0.2087, 0.8007], ["O", "4e", 0.0606, 0.0542, 0.2394], ["O", "4e", 0.1276, 0.2108, 0.0783], ["O", "4e", 0.1345, 0.5493, 0.5777], ["O", "4e", 0.1564, 0.0584, 0.6603], ["O", "4e", 0.2219, 0.6962, 0.1489], ["O", "4e", 0.2319, 0.7043, 0.4328], ["O", "4e", 0.2962, 0.5606, 0.9791], ["O", "4e", 0.3035, 0.0289, 0.9111], ["O", "4e", 0.3754, 0.2069, 0.4284], ["O", "4e", 0.4568, 0.0503, 0.2799], ["O", "4e", 0.4881, 0.185, 0.7973]], "relaxed_in": "r²SCAN", "starting_structure": "a calculated one from the Materials Project", "before_relaxation": {"space_group": "P2_1/c", "cell": {"a": 7.695, "b": 11.408, "c": 11.848, "beta": 114.31}, "sites": [["Bi", "4e", 0.093, 0.1293, 0.4224], ["Bi", "4e", 0.2611, 0.6328, 0.7582], ["Mo", "4e", 0.0477, 0.6154, 0.4189], ["Mo", "4e", 0.2594, 0.1318, 0.7952], ["Mo", "4e", 0.4239, 0.6484, 0.1069], ["O", "4e", 0.0471, 0.2075, 0.8012], ["O", "4e", 0.059, 0.0517, 0.2384], ["O", "4e", 0.1244, 0.2119, 0.0769], ["O", "4e", 0.1421, 0.5485, 0.5752], ["O", "4e", 0.1526, 0.0575, 0.6535], ["O", "4e", 0.22, 0.6961, 0.1464], ["O", "4e", 0.2328, 0.7074, 0.4279], ["O", "4e", 0.297, 0.5578, 0.9777], ["O", "4e", 0.3105, 0.0272, 0.9056], ["O", "4e", 0.3785, 0.2068, 0.4307], ["O", "4e", 0.4579, 0.0479, 0.2802], ["O", "4e", 0.4831, 0.1889, 0.7897]]}}, "notes_on_the_results": {"notes": ["Relaxed Bi₂Mo₃O₁₂: space group P2_1/c, 68 atoms in the primitive cell, 14.12 Å³ per atom, 6.21 g/cm³", "Neighbours: Bi1 and Bi2 have 8 O at 2.17 to 2.90 Å. Mo1, Mo2 and Mo3 have 5 O (4 at 1.70 to 1.90 and 1 at 2.17 to 2.33 Å) [distorted MoO₅ square pyramid; more O from 2.60 Å]. O1 and O6 have 1 Mo at 1.88 to 1.90 Å and 2 Bi at 2.26 to 2.35 Å. O2 has 1 Mo at 1.85 Å and 2 Bi at 2.23 and 2.61 Å. O3 and O11 have 1 Mo at 1.71 to 1.73 Å and 1 Bi at 2.52 to 2.58 Å (Mo–O–Bi 128 to 138°). O4, O10 and O12 have 2 Mo (1 at 1.88 and 1 at 2.17 to 2.33 Å) and 1 Bi at 2.17 to 2.34 Å. O5 and O8 have 1 Mo at 1.75 to 1.76 Å and 2 Bi at 2.61 to 2.84 Å. O7 has 1 Mo at 1.73 Å and 1 Bi at 2.90 Å (Mo–O–Bi 129°). O9 has 1 Mo at 1.70 Å. The shortest Mo–Mo distance is 3.34 Å, Bi–Mo 3.56 Å and Bi–Bi 3.80 Å.", "DFT ends in this structure from the starting structure. From a learned potential's guess it ends with 60 of the 68 atoms over 0.15 Å from their places here, by up to 0.59 Å for O, in a cell that is strained by up to 5%. That is 73 meV lower for all 68 atoms together, though on another k-mesh.", "Formation energy: −1.909 eV per atom, from rhombohedral Bi (space group R-3m), bcc Mo (space group Im-3m) and O₂ molecules.", "Magnetism: no moments survive from a start with parallel spins.", "Band gap (r²SCAN): 2.90 eV, indirect, from a point near k = (0.17, 0, 0.33) to a point near k = (0.03, 0, 0.11). At their nearest, the two edges' k-points lie 0.21 Å⁻¹ apart. The least direct gap is 2.94 eV, at a point near k = (0.12, 0.06, 0.3). Here k is in the reciprocal axes of the conventional cell.", "Band gap in r²SCAN, with spin–orbit coupling: 2.73 eV, against 2.90 eV without it. The edges weren't searched for, so the gap with it may be narrower. With it the gap is direct, or nearly so.", "In r²SCAN the coupling raises the formation energy by 0.061 eV per atom, to −1.848."], "on_the_method": {"caveats": ["The edges weren't searched for, so the gap with spin–orbit coupling may be narrower. With it the gap is direct, or nearly so."]}}, "run_times": {"this_calculation": ["The learned potential PET-MAD, first guess at the structure, which DFT may not use (68 atoms): 33 s on 4 vCPUs (AMD EPYC).", "r²SCAN single point, 3 runs (68 atoms): from 16 s (8 k-points) to 30 s (12 k-points, spin-polarised) on 16 vCPUs, summing to 74 s.", "r²SCAN single point, 2 runs (68 atoms): 4 s (40 k-points) and 4 s (48 k-points) on one H100 GPU.", "r²SCAN relaxation, 2 runs (68 atoms, 7 steps): 34 s (12 k-points) and 62 s (8 k-points) on 16 vCPUs (AMD EPYC).", "r²SCAN relaxation (68 atoms, 12 k-points, 6 steps): 4 s on one H100 GPU.", "r²SCAN single point with band energies, 3 runs (68 atoms, 12 k-points): from 22 s (bands at 10 k-points) to 62 s (bands at 59 k-points) on 16 vCPUs (AMD EPYC), summing to 1.8 min.", "r²SCAN+SOC single point with band energies (68 atoms, 8 k-points, bands at 16 k-points): 99 s on 16 vCPUs (AMD EPYC).", "Together these used 1.7 vCPU-hours and 11 s of an H100."]}}